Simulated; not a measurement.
{"formula": "Er6CoTe2", "space_group": "Amm2", "property": "surface energy and work function", "of": {"face": "(0 1 0)", "termination": "Er, with Te at 0.50 Å beneath it as cut"}, "method": {"name": "r²SCAN+rVV10 on a slab", "program": "our DFT code"}, "notes": ["The cut breaks 19.0 Er–Te (3.18 to 3.21 Å) and 12.7 Er–Er (3.57 Å) bonds per nm², for the two new faces together.", "The slab is bare and stoichiometric. A learned potential (PET-OMat) chose its cut and starting positions, from which r²SCAN+rVV10 relaxed it.", "The values leave out spin–orbit coupling.", "The remaining notes are on the crystal's structure and ground state.", "Er is calculated as trivalent, with its 4f electrons held in the core, so their moment and levels are left out. Its PAW file is pslibrary's, regenerated with an added f projector that was set by agreement with VASP.", "r²SCAN+rVV10 can give a metal moments that are too large, or that the real one lacks, and can choose the wrong order."], "caution": "Some of these results are doubtful; see the notes after them.", "values": {"surface_energy_J_per_m2": null, "work_function_eV": null}, "structure": {"cell": {"a": 3.888, "b": 14.305, "c": 8.11}, "sites": [["Er", "2a", 0, 0, 0], ["Er", "2b", 0.5, 0, 0.379], ["Er", "4d", 0, 0.1999, 0.4098], ["Er", "4e", 0.5, 0.1197, 0.7234], ["Co", "2a", 0, 0, 0.6365], ["Te", "4e", 0.5, 0.1653, 0.1089]], "relaxed_in": "r²SCAN+rVV10", "starting_structure": "a calculated one from the Materials Project", "slab": {"atoms": 18, "thickness_A": 14.3, "surface_cell": {"a": 3.89, "b": 8.11, "gamma": 90.0}}}, "ground_state": {"method": "r²SCAN+rVV10", "program": "our DFT code", "energy_above_hull_meV_per_atom": 10, "magnetic_order_without_4f_moments": "antiferromagnetic", "kind_of_order_is_decided_in_this_method": false}, "notes_on_the_results": {"notes": ["The slab, or the cell that it's set against, may not have kept the crystal's state of spins and orbitals. So its figures are unreliable, and none is given as a value.", "The remaining notes are on the crystal's structure and ground state.", "The crystal's relaxation began in space group P-62m with 9 atoms in the primitive cell, and didn't keep that symmetry.", "The magnetic order is undecided, since the lowest states are too close to rank with confidence.", "A further run with spin–orbit coupling ended with markedly other moments than the ground state's, which may or may not be the coupling's doing.", "Its lanthanide's own metal may have a lower magnetic order or stacking than we have counted, which could raise the energy above the hull slightly."], "on_the_method": {"known_error": "None applies, since it gives no value."}}, "run_times": {"this_property": ["The learned potential PET-OMat, first guess at the structure, which DFT may not use (18 atoms): 9 s on 4 vCPUs (AMD EPYC).", "The learned potential PET-OMat, screening and relaxations of candidate slabs, 3 runs (at most 96 atoms): from 36 s (1 face) to 4.4 min (12 faces) on 16 vCPUs, summing to 6.2 min.", "Our DFT code, r²SCAN+rVV10 relaxation in a fixed cell, 5 runs (spin-polarised, cell with vacuum): from 7.1 min (18 atoms, 50 k-points, 9 steps) to 26 min (36 atoms, 30 k-points, 11 steps) on 16 vCPUs (AMD EPYC), summing to 78 min.", "Our DFT code, r²SCAN+rVV10 single point, 6 runs (spin-polarised): from 3.0 min (18 atoms, 490 k-points) to 13 min (54 atoms, 28 k-points, cell with vacuum) on 16 vCPUs (AMD EPYC), summing to 41 min.", "Together these used 33 vCPU-hours.", "These runs were for 3 cuts of its faces together."]}}